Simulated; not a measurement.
{"material": "monolayer MoSSe (S side down) on ZrSiSe", "family": "contacts to monolayer semiconductors", "design": {"channel": "S-down-MoSSe", "contact": "ZrSiSe", "face": null}, "system": "monolayer MoSSe (S side down) on ZrSiSe", "channel": "MoSSe (S side down)", "contact": "ZrSiSe", "contact_structure": "ZrSiS type", "contact_face": "(001)", "method": "One unstrained sheet on a slab of the contact, relaxed in r²SCAN+rVV10 by our DFT code, with 0.1 eV of Gaussian smearing, from a structure that the learned potential PET-MAD had chosen and relaxed. The free sheet's HSE06 band edges, with spin–orbit shifts from r²SCAN in VASP, are placed by the electrostatic potential at the sheet's innermost atoms. The values are the cells' weighted mean.", "check_against_measurements": {"summary": "Against published spectra of 18 monolayers on clean conductors (such as those of Bruix et al.), hole barriers were 0.20 eV off (root mean square, and 0.64 at worst), and the change from one channel to another 0.13 eV off, while three monolayer transistors' electron barriers (Xing et al. and Liu et al.) were 0.16 to 0.63 eV under the calculated ones. The change from one contact to another is much less sure: in those spectra it was 0.23 eV off, no better than predicting no change (0.20), and in devices, mostly of thicker flakes that were calculated as one sheet, it was 0.34 eV off against 0.42, a gain that rests on one laboratory's series, with only 5 of 14 large calculated changes measured at half their size or more. One more measured contact gave no result, as its relaxation didn't settle. A later comparison, with one spectrum each of MoSSe, WSSe, PtTe₂, phosphorene, arsenene and PbI₂ (such as that of Sakano et al.), was worse: their hole barriers were 0.38 eV off (0.73 for phosphorene), and a change of channel 0.41 eV, against 0.73 for predicting none. Beyond those, only the dichalcogenides of Mo and W, PtSe₂, InSe and GaSe were compared. The other properties, the metallic compounds and most of the other contacts weren't.", "properties": {"electron barrier": {"bar": "missed, with an error of 0.23 eV in a change of contact in spectra, against 0.20 for predicting no change, though it met the bar in devices and, over all the spectra, for a change of channel", "least_change_taken_as_resolved": "0.45 eV"}, "hole barrier": {"bar": "missed, with an error of 0.23 eV in a change of contact in spectra, against 0.20 for predicting no change, though it met the bar in devices and, over all the spectra, for a change of channel", "least_change_taken_as_resolved": "0.45 eV"}}, "failed": {"a barrier's change between two contacts, against spectra": "an error in a change of 0.23 eV, against a bar of 0.40 and 0.20 for predicting no change, though it beat that against devices"}}, "limits": "This is an ideal, clean and static contact to an undoped sheet, unlike a metal that is evaporated straight onto one. The free sheet's edges are moved rigidly, which leaves out the contact's screening of the gap and the mixing of their states. Barriers read from transistors can be far lower. Only pure Fe, Co and Ni have spin, and no charge density wave is looked for, though a contact's free top layer can relax into one. The sheet can shift one thin slab's work function by up to about 0.3 eV.", "notes": ["its edges are moved with the potential at its middle, so once carriers enter a band that lies on one side, the barriers can be off by about 0.3 eV"], "definitions": "The electron barrier is the sheet's conduction edge less the Fermi level, and the hole barrier the Fermi level less its valence edge. The spacing is between the two facing planes of atoms. The work of separation parts the two without letting either relax.", "free_sheet": {"structure": "Janus 2H", "lattice_A": [3.237, 3.237], "ionisation_energy_eV": 6.376, "electron_affinity_eV": 4.429}, "values": {"electron_barrier_eV": 0.621, "hole_barrier_eV": 1.326, "work_function_of_slab_underside_eV": 4.918, "vacuum_level_change_on_adding_sheet_eV": -0.601, "rigid_work_of_separation_J_per_m2": 0.297, "spacing_between_outer_planes_A": 3.339}, "cells": [{"contact_thickness": "2 layers", "contact_strains": [0.0217, -0.0108], "area_A2": 145.16, "weight": 1, "values": {"electron_barrier_eV": 0.621, "hole_barrier_eV": 1.326, "work_function_of_slab_underside_eV": 4.918, "vacuum_level_change_on_adding_sheet_eV": -0.601, "rigid_work_of_separation_J_per_m2": 0.297, "spacing_between_outer_planes_A": 3.339}, "largest_force_eV_per_A": 0.019, "structure_from_learned_potential": {"cell_A": [[-3.237, 11.212, 0.0], [-12.947, 0.0, 0.0], [0.0, 0.0, 35.7]], "symbols": ["Mo", "S", "Se", "Mo", "S", "Se", "Mo", "S", "Se", "Mo", "S", "Se", "Mo", "S", "Se", "Mo", "S", "Se", "Mo", "S", "Se", "Mo", "S", "Se", "Mo", "S", "Se", "Mo", "S", "Se", "Mo", "S", "Se", "Mo", "S", "Se", "Mo", "S", "Se", "Mo", "S", "Se", "Mo", "S", "Se", "Mo", "S", "Se", "Se", "Se", "Se", "Se", "Se", "Se", "Se", "Se", "Se", "Se", "Se", "Zr", "Zr", "Zr", "Zr", "Zr", "Zr", "Zr", "Zr", "Zr", "Zr", "Zr", "Si", "Si", "Si", "Si", "Si", "Si", "Si", "Si", "Si", "Si", "Si", "Si", "Si", "Si", "Si", "Si", "Si", "Si", "Si", "Si", "Si", "Si", "Zr", "Zr", "Zr", "Zr", "Zr", "Zr", "Zr", "Zr", "Zr", "Zr", "Zr", "Se", "Se", "Se", "Se", "Se", "Se", "Se", "Se", "Se", "Se", "Se", "Se", "Se", "Se", "Se", "Se", "Se", "Se", "Se", "Se", "Se", "Se", "Zr", "Zr", "Zr", "Zr", "Zr", "Zr", "Zr", "Zr", "Zr", "Zr", "Zr", "Si", "Si", "Si", "Si", "Si", "Si", "Si", "Si", "Si", "Si", "Si", "Si", "Si", "Si", "Si", "Si", "Si", "Si", "Si", "Si", "Si", "Si", "Zr", "Zr", "Zr", "Zr", "Zr", "Zr", "Zr", "Zr", "Zr", "Zr", "Zr", "Se", "Se", "Se", "Se", "Se", "Se", "Se", "Se", "Se", "Se", "Se"], "positions_A": [[-16.343, 3.015, 27.016], [-16.344, 4.879, 25.487], [-16.344, 4.884, 28.7], [-17.96, 5.821, 27.014], [-17.96, 7.688, 25.483], [-17.967, 7.689, 28.7], [-19.578, 8.626, 27.008], [-19.575, 10.497, 25.479], [-19.589, 10.493, 28.693], [-21.197, 11.43, 26.998], [-21.189, 13.307, 25.477], [-21.209, 13.295, 28.686], [-13.111, 3.013, 27.002], [-13.126, 4.88, 25.472], [-13.095, 4.886, 28.678], [-14.73, 5.815, 27.013], [-14.744, 7.677, 25.484], [-14.714, 7.69, 28.686], [-16.348, 8.617, 27.017], [-16.355, 10.477, 25.488], [-16.335, 10.493, 28.691], [-17.964, 11.422, 27.017], [-17.967, 13.283, 25.488], [-17.958, 13.294, 28.696], [-9.871, 3.015, 26.972], [-9.865, 4.887, 25.442], [-9.874, 4.881, 28.657], [-11.49, 5.817, 26.976], [-11.492, 7.688, 25.442], [-11.488, 7.686, 28.657], [-13.11, 8.62, 26.982], [-13.118, 10.491, 25.446], [-13.102, 10.49, 28.66], [-14.728, 11.423, 26.99], [-14.742, 13.293, 25.458], [-14.716, 13.294, 28.668], [-6.634, 3.02, 26.992], [-6.619, 4.899, 25.474], [-6.644, 4.885, 28.68], [-8.252, 5.822, 26.987], [-8.235, 7.697, 25.469], [-8.263, 7.688, 28.672], [-9.871, 8.623, 26.979], [-9.854, 10.496, 25.456], [-9.88, 10.489, 28.663], [-11.49, 11.424, 26.972], [-11.477, 13.297, 25.447], [-11.496, 13.29, 28.657], [-6.176, 9.166, 22.05], [-4.118, 6.117, 22.052], [-2.06, 3.066, 22.04], [0.002, 0.009, 22.033], [-11.181, 10.189, 22.044], [-9.122, 7.128, 22.038], [-7.062, 4.066, 22.04], [-4.999, 1.007, 22.044], [-14.118, 8.158, 22.035], [-12.058, 5.095, 22.041], [-10.001, 2.035, 22.048], [-6.616, 6.621, 20.936], [-4.558, 3.565, 20.936], [-2.499, 0.508, 20.935], [-3.676, 8.663, 20.935], [-11.619, 7.643, 20.935], [-9.559, 4.582, 20.935], [-7.499, 1.524, 20.935], [-8.676, 9.678, 20.935], [-1.616, 5.607, 20.935], [-12.502, 2.55, 20.933], [-13.679, 10.703, 20.934], [-5.148, 7.643, 18.782], [-3.088, 4.586, 18.782], [-1.029, 1.529, 18.781], [-15.152, 9.683, 18.781], [-10.149, 8.662, 18.781], [-8.09, 5.604, 18.782], [-6.03, 2.546, 18.782], [-7.207, 10.7, 18.782], [-13.092, 6.624, 18.781], [-11.032, 3.566, 18.781], [-8.972, 0.508, 18.781], [-7.65, 8.151, 18.793], [-5.59, 5.093, 18.793], [-3.531, 2.036, 18.793], [-4.709, 10.191, 18.793], [-12.652, 9.172, 18.791], [-10.592, 6.113, 18.792], [-8.533, 3.054, 18.792], [-6.473, -0.004, 18.792], [-2.649, 7.133, 18.793], [-13.536, 4.076, 18.792], [-11.476, 1.018, 18.791], [-6.179, 9.174, 16.631], [-4.119, 6.116, 16.631], [-2.06, 3.058, 16.631], [0.0, 0.0, 16.631], [-11.181, 10.193, 16.631], [-9.122, 7.135, 16.631], [-7.062, 4.077, 16.631], [-5.002, 1.019, 16.631], [-14.124, 8.154, 16.631], [-12.064, 5.096, 16.631], [-10.004, 2.039, 16.631], [-6.62, 6.625, 15.607], [-4.561, 3.568, 15.607], [-2.501, 0.51, 15.607], [-3.678, 8.664, 15.607], [-11.622, 7.645, 15.607], [-9.563, 4.587, 15.607], [-7.503, 1.529, 15.607], [-8.68, 9.683, 15.607], [-1.618, 5.606, 15.607], [-12.505, 2.548, 15.607], [-13.682, 10.702, 15.607], [-6.179, 9.174, 13.459], [-4.119, 6.116, 13.459], [-2.06, 3.058, 13.459], [0.0, 0.0, 13.459], [-11.181, 10.193, 13.459], [-9.122, 7.135, 13.459], [-7.062, 4.077, 13.459], [-5.002, 1.019, 13.459], [-14.124, 8.154, 13.459], [-12.064, 5.096, 13.459], [-10.004, 2.039, 13.459], [-6.62, 6.625, 12.436], [-4.561, 3.568, 12.436], [-2.501, 0.51, 12.436], [-3.678, 8.664, 12.436], [-11.622, 7.645, 12.436], [-9.563, 4.587, 12.436], [-7.503, 1.529, 12.436], [-8.68, 9.683, 12.436], [-1.618, 5.606, 12.436], [-12.505, 2.548, 12.436], [-13.682, 10.702, 12.436], [-5.149, 7.645, 10.275], [-3.09, 4.587, 10.275], [-1.03, 1.529, 10.275], [-15.153, 9.683, 10.275], [-10.151, 8.664, 10.275], [-8.092, 5.606, 10.275], [-6.032, 2.548, 10.275], [-7.209, 10.702, 10.275], [-13.094, 6.625, 10.275], [-11.034, 3.568, 10.275], [-8.974, 0.51, 10.275], [-7.65, 8.154, 10.275], [-5.591, 5.096, 10.275], [-3.531, 2.039, 10.275], [-4.708, 10.193, 10.275], [-12.652, 9.174, 10.275], [-10.593, 6.116, 10.275], [-8.533, 3.058, 10.275], [-6.473, 0.0, 10.275], [-2.648, 7.135, 10.275], [-13.535, 4.077, 10.275], [-11.475, 1.019, 10.275], [-6.179, 9.174, 8.126], [-4.119, 6.116, 8.126], [-2.06, 3.058, 8.126], [0.0, 0.0, 8.126], [-11.181, 10.193, 8.126], [-9.122, 7.135, 8.126], [-7.062, 4.077, 8.126], [-5.002, 1.019, 8.126], [-14.124, 8.154, 8.126], [-12.064, 5.096, 8.126], [-10.004, 2.039, 8.126], [-6.62, 6.625, 7.0], [-4.561, 3.568, 7.0], [-2.501, 0.51, 7.0], [-3.678, 8.664, 7.0], [-11.622, 7.645, 7.0], [-9.563, 4.587, 7.0], [-7.503, 1.529, 7.0], [-8.68, 9.683, 7.0], [-1.618, 5.606, 7.0], [-12.505, 2.548, 7.0], [-13.682, 10.702, 7.0]]}, "structure_after_dft": {"cell_A": [[-3.237, 11.212, 0.0], [-12.947, 0.0, 0.0], [0.0, 0.0, 35.7]], "symbols": ["Mo", "S", "Se", "Mo", "S", "Se", "Mo", "S", "Se", "Mo", "S", "Se", "Mo", "S", "Se", "Mo", "S", "Se", "Mo", "S", "Se", "Mo", "S", "Se", "Mo", "S", "Se", "Mo", "S", "Se", "Mo", "S", "Se", "Mo", "S", "Se", "Mo", "S", "Se", "Mo", "S", "Se", "Mo", "S", "Se", "Mo", "S", "Se", "Se", "Se", "Se", "Se", "Se", "Se", "Se", "Se", "Se", "Se", "Se", "Zr", "Zr", "Zr", "Zr", "Zr", "Zr", "Zr", "Zr", "Zr", "Zr", "Zr", "Si", "Si", "Si", "Si", "Si", "Si", "Si", "Si", "Si", "Si", "Si", "Si", "Si", "Si", "Si", "Si", "Si", "Si", "Si", "Si", "Si", "Si", "Zr", "Zr", "Zr", "Zr", "Zr", "Zr", "Zr", "Zr", "Zr", "Zr", "Zr", "Se", "Se", "Se", "Se", "Se", "Se", "Se", "Se", "Se", "Se", "Se", "Se", "Se", "Se", "Se", "Se", "Se", "Se", "Se", "Se", "Se", "Se", "Zr", "Zr", "Zr", "Zr", "Zr", "Zr", "Zr", "Zr", "Zr", "Zr", "Zr", "Si", "Si", "Si", "Si", "Si", "Si", "Si", "Si", "Si", "Si", "Si", "Si", "Si", "Si", "Si", "Si", "Si", "Si", "Si", "Si", "Si", "Si", "Zr", "Zr", "Zr", "Zr", "Zr", "Zr", "Zr", "Zr", "Zr", "Zr", "Zr", "Se", "Se", "Se", "Se", "Se", "Se", "Se", "Se", "Se", "Se", "Se"], "positions_A": [[-16.339, 3.019, 26.914], [-16.341, 4.881, 25.387], [-16.34, 4.889, 28.606], [-17.955, 5.826, 26.91], [-17.956, 7.692, 25.383], [-17.964, 7.692, 28.605], [-19.574, 8.632, 26.903], [-19.57, 10.503, 25.38], [-19.588, 10.497, 28.599], [-21.193, 11.436, 26.894], [-21.183, 13.311, 25.377], [-21.209, 13.3, 28.59], [-13.108, 3.016, 26.893], [-13.129, 4.88, 25.367], [-13.087, 4.891, 28.576], [-14.727, 5.818, 26.907], [-14.746, 7.678, 25.383], [-14.706, 7.694, 28.588], [-16.344, 8.62, 26.915], [-16.357, 10.478, 25.39], [-16.327, 10.497, 28.597], [-17.96, 11.425, 26.917], [-17.966, 13.283, 25.39], [-17.951, 13.299, 28.602], [-9.868, 3.018, 26.852], [-9.862, 4.89, 25.327], [-9.871, 4.884, 28.546], [-11.488, 5.82, 26.856], [-11.491, 7.691, 25.326], [-11.483, 7.688, 28.546], [-13.107, 8.624, 26.865], [-13.118, 10.493, 25.334], [-13.096, 10.493, 28.553], [-14.726, 11.426, 26.878], [-14.744, 13.294, 25.349], [-14.709, 13.298, 28.563], [-6.63, 3.026, 26.883], [-6.611, 4.903, 25.371], [-6.646, 4.89, 28.579], [-8.248, 5.826, 26.871], [-8.225, 7.704, 25.36], [-8.264, 7.69, 28.568], [-9.866, 8.627, 26.86], [-9.846, 10.503, 25.346], [-9.88, 10.491, 28.557], [-11.485, 11.428, 26.854], [-11.471, 13.302, 25.334], [-11.495, 13.292, 28.549], [-6.178, 9.164, 22.032], [-4.122, 6.12, 22.033], [-2.063, 3.073, 22.025], [-0.001, 0.016, 22.016], [-11.184, 10.191, 22.026], [-9.126, 7.127, 22.021], [-7.063, 4.062, 22.018], [-5.0, 1.002, 22.024], [-14.12, 8.164, 22.014], [-12.058, 5.1, 22.021], [-10.002, 2.039, 22.027], [-6.62, 6.623, 20.919], [-4.561, 3.566, 20.919], [-2.502, 0.509, 20.918], [-3.68, 8.666, 20.917], [-11.622, 7.645, 20.92], [-9.562, 4.583, 20.919], [-7.503, 1.523, 20.919], [-8.68, 9.678, 20.919], [-1.62, 5.61, 20.916], [-12.506, 2.554, 20.917], [-13.682, 10.707, 20.919], [-5.15, 7.644, 18.775], [-3.09, 4.588, 18.775], [-1.031, 1.531, 18.775], [-15.154, 9.685, 18.774], [-10.152, 8.663, 18.774], [-8.092, 5.604, 18.774], [-6.032, 2.546, 18.775], [-7.209, 10.701, 18.775], [-13.093, 6.626, 18.774], [-11.034, 3.568, 18.774], [-8.974, 0.509, 18.774], [-7.65, 8.152, 18.786], [-5.591, 5.096, 18.786], [-3.531, 2.038, 18.786], [-4.708, 10.193, 18.786], [-12.652, 9.174, 18.785], [-10.592, 6.115, 18.785], [-8.533, 3.056, 18.785], [-6.473, -0.002, 18.786], [-2.649, 7.136, 18.786], [-13.535, 4.079, 18.785], [-11.475, 1.021, 18.785], [-6.179, 9.174, 16.625], [-4.119, 6.116, 16.625], [-2.06, 3.058, 16.625], [0.0, 0.0, 16.625], [-11.181, 10.193, 16.625], [-9.122, 7.135, 16.625], [-7.062, 4.077, 16.625], [-5.002, 1.019, 16.625], [-14.124, 8.154, 16.625], [-12.064, 5.096, 16.625], [-10.004, 2.039, 16.625], [-6.62, 6.625, 15.618], [-4.561, 3.568, 15.618], [-2.501, 0.51, 15.618], [-3.678, 8.664, 15.618], [-11.622, 7.645, 15.618], [-9.563, 4.587, 15.618], [-7.503, 1.529, 15.618], [-8.68, 9.683, 15.618], [-1.618, 5.606, 15.618], [-12.505, 2.548, 15.618], [-13.682, 10.702, 15.618], [-6.179, 9.174, 13.526], [-4.119, 6.116, 13.526], [-2.06, 3.058, 13.526], [0.0, 0.0, 13.526], [-11.181, 10.193, 13.526], [-9.122, 7.135, 13.526], [-7.062, 4.077, 13.526], [-5.002, 1.019, 13.526], [-14.124, 8.154, 13.526], [-12.064, 5.096, 13.526], [-10.004, 2.039, 13.526], [-6.62, 6.625, 12.519], [-4.561, 3.568, 12.519], [-2.501, 0.51, 12.519], [-3.678, 8.664, 12.519], [-11.622, 7.645, 12.519], [-9.563, 4.587, 12.519], [-7.503, 1.529, 12.519], [-8.68, 9.683, 12.519], [-1.618, 5.606, 12.519], [-12.505, 2.548, 12.519], [-13.682, 10.702, 12.519], [-5.149, 7.645, 10.364], [-3.09, 4.587, 10.364], [-1.03, 1.529, 10.364], [-15.153, 9.683, 10.364], [-10.151, 8.664, 10.364], [-8.092, 5.606, 10.364], [-6.032, 2.548, 10.364], [-7.209, 10.702, 10.364], [-13.094, 6.625, 10.364], [-11.034, 3.568, 10.364], [-8.974, 0.51, 10.364], [-7.65, 8.154, 10.364], [-5.591, 5.096, 10.364], [-3.531, 2.039, 10.364], [-4.708, 10.193, 10.364], [-12.652, 9.174, 10.364], [-10.593, 6.116, 10.364], [-8.533, 3.058, 10.364], [-6.473, 0.0, 10.364], [-2.648, 7.135, 10.364], [-13.535, 4.077, 10.364], [-11.475, 1.019, 10.364], [-6.179, 9.174, 8.224], [-4.119, 6.116, 8.224], [-2.06, 3.058, 8.224], [0.0, 0.0, 8.224], [-11.181, 10.193, 8.224], [-9.122, 7.135, 8.224], [-7.062, 4.077, 8.224], [-5.002, 1.019, 8.224], [-14.124, 8.154, 8.224], [-12.064, 5.096, 8.224], [-10.004, 2.039, 8.224], [-6.62, 6.625, 7.111], [-4.561, 3.568, 7.111], [-2.501, 0.51, 7.111], [-3.678, 8.664, 7.111], [-11.622, 7.645, 7.111], [-9.563, 4.587, 7.111], [-7.503, 1.529, 7.111], [-8.68, 9.683, 7.111], [-1.618, 5.606, 7.111], [-12.505, 2.548, 7.111], [-13.682, 10.702, 7.111]]}}], "notes_on_the_results": {"notes": ["the sheet is polar, so its ionisation energy and affinity are those of the side that faces the contact; on the free sheet's far side the vacuum level differs from that side's by −0.74 eV, in r²SCAN"]}, "run_times": ["starting structure from the learned potential PET-MAD (180 atoms): 68 s on 16 vCPUs (AMD EPYC).", "r²SCAN+rVV10 relaxation in our DFT code (180 atoms): 1,705 s on 60 vCPUs (AMD EPYC).", "r²SCAN+rVV10 single point in our DFT code (180 atoms): 333 s on 60 vCPUs (AMD EPYC).", "r²SCAN+rVV10 single points on the whole and its two parts in our DFT code (180 atoms): 322 s on 60 vCPUs (AMD EPYC)."]}